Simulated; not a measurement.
{"material": "amorphous Hf₄₄Ta₂₉Al₂₂Sc₅ oxide", "nominal_atomic_percent": {"Al": 7.31, "Hf": 14.62, "O": 66.78, "Sc": 1.66, "Ta": 9.63}, "how_its_cells_were_made": "The learned potential PET-MAD-S 1.6 cooled 6 melts of about 99 atoms (starting temperature 4100 to 4500 K) at 91 to 99 K/ps, with its pressure corrected to DFT's, to 45% of their starting temperature, and then to 300 K in a few ps. VASP, in r²SCAN+rVV10 without spin, then relaxed each glass's atoms and volume at 0 K. Springs kept the hot anions from pairing. So fast a quench leaves more disorder than a real glass has, and the composition may really crystallise or unmix.", "cells": 6, "density": {"method": "The volume that VASP's r²SCAN+rVV10 gave after the learned potential's quench.", "known_error": "It was 4% from the measured density (root mean square) in 45 oxide glasses and dense films.", "g_per_cm3": 7.76}, "thermal_conductivity": {"method": "Calculated by the harmonic theory of Allen and Feldman, in r²SCAN+rVV10 without spin, by our plane-wave PAW DFT code. That relaxed each cell's atoms again at its volume, to 0.003 eV/Å, and found its force constants by perturbation theory, at 500 eV and Γ. They were interpolated to 4×4×4 wavevectors, with the long-ranged forces of the Born charges. A mode's diffusivity sums its couplings to the others by the heat flux, and we gave that sum's delta function a Gaussian's standard deviation of 1.1 to 1.3 meV, which is four spacings of the lower half of the modes. The modes have Bose–Einstein statistics, and the structure is frozen at every temperature. Anharmonicity, the long free paths of sound waves, any electrons' heat and a film's interfaces are left out.", "known_error": "It usually reads low, and it failed its check on films. For about 55 bulk oxide glasses at room temperature, it gave a median 0.8 of the measured value, and 0.65 to 1.1 for eight in ten. About a quarter of those were measured as diffusivities, which we multiplied by our own heat capacities. For 19 oxide and nitride films the median was 0.8 too, but that range was 0.5 to 1.6, and it predicted the changes between one laboratory's films no better than assuming none. In–Zn and In–Ga–Zn oxides read 0.45 to 0.75, and no oxide of Hf or Zr could be checked. Other temperatures are nearly unchecked, and the cold values can be much lower still, as Si₃N₄'s was at 100 K.", "numerical_tests": "In tests on three to fourteen oxide cells each, other k-points, a higher cutoff or HSE06 moved the value at 300 K by under 2%. Twice the atoms moved Al₂O₃'s by 2%, and SiO₂'s by −1 ± 8%. VASP's force constants, with our own sum, agreed within 3% in two cells.", "at_300_k_w_per_m_k": 0.792, "its_standard_error_over_the_cells": 0.02, "by_cell_at_300_k_w_per_m_k": {"1": 0.813, "2": 0.813, "3": 0.81, "4": 0.722, "5": 0.779, "6": 0.818}, "thermal_diffusivity_at_300_k_mm2_per_s": 0.32, "by_temperature_w_per_m_k": {"100 K": 0.368, "150 K": 0.52, "200 K": 0.639, "250 K": 0.727, "300 K": 0.792, "400 K": 0.877, "500 K": 0.925, "600 K": 0.955}}, "minimum_thermal_conductivity": {"method": "Cahill and Pohl's formula, for comparison, with the speeds of sound from Voigt's averages of VASP's r²SCAN+rVV10 elastic constants. For those a learned potential proposed how the ions follow a strain.", "known_error": "For about 75 oxides and nitrides, the value at 300 K was a median 1.0 times the measured one, and 0.7 to 1.6 for eight in ten. Such cells' Young's moduli average about a fifth under the measured ones, so the speeds are probably a tenth low.", "longitudinal_and_transverse_speeds_km_per_s": [4.74, 2.58], "at_300_k_w_per_m_k": 0.94, "at_high_temperature_w_per_m_k": 1.0}, "thermodynamics": {"method": "Our harmonic sums over the same r²SCAN+rVV10 modes of our DFT code, at constant volume.", "known_error": "They weren't checked against measurements. They leave out anharmonicity, expansion, the glass transition and the configurational entropy.", "heat_capacity_j_per_g_k": {"100 K": 0.128, "150 K": 0.193, "200 K": 0.247, "250 K": 0.288, "300 K": 0.319, "400 K": 0.36, "500 K": 0.384, "600 K": 0.398}, "vibrational_entropy_at_300_k_j_per_k_and_mole_of_atoms": 18.8, "zero_point_energy_mev_per_atom": 73.5}, "vibrations": {"method": "Our sums over the same harmonic r²SCAN+rVV10 modes and Allen–Feldman diffusivities of our DFT code, with the cells pooled. A participation ratio is 1 where all atoms share a mode's energy equally.", "known_error": "They weren't checked against measurements. In four cells of various glasses, VASP's wavenumbers agreed within about 5 cm⁻¹ (root mean square). So small a cell describes the lowest band poorly, and overstates a localised mode's participation ratio.", "columns": ["per cent of the modes", "their mean diffusivity in mm²/s", "per cent of the conductivity at 300 K", "their mean participation ratio at Γ", "per cent of the infrared intensity at Γ, by the Born charges of every cell"], "by_wavenumber_per_cm": {"0 to 100": [8.9, 0.506, 19.1, 0.2, 0.7], "100 to 200": [16.8, 0.333, 23.0, 0.28, 4.5], "200 to 300": [15.4, 0.292, 17.1, 0.38, 13.9], "300 to 400": [13.6, 0.304, 14.1, 0.38, 17.6], "400 to 500": [12.8, 0.28, 10.6, 0.34, 17.6], "500 to 600": [11.1, 0.261, 7.2, 0.29, 17.3], "600 to 700": [8.5, 0.266, 4.6, 0.25, 14.0], "700 to 800": [6.5, 0.272, 2.8, 0.22, 7.6], "800 to 900": [4.6, 0.218, 1.3, 0.16, 4.6], "900 to 1000": [1.8, 0.082, 0.1, 0.06, 2.2], "1000 to 1100": [0.1, 0.036, 0.0, 0.03, 0.1]}}, "dielectric_response": {"method": "Perturbation theory in r²SCAN+rVV10 by our DFT code, on a shifted 2×2×2 mesh, with the ions' part from the harmonic modes at Γ. One soft mode can dominate that part in a cell, so these are medians over every cell.", "known_error": "These weren't themselves checked against measurements. In 356 oxide cells both constants were a median 2% above those of a method in VASP, whose static constant erred by about 25% against measured oxides. That one was 1.6 to 1.8 times too high for five of nine films with much La or Zr, and only 0.4 to 0.6 of the four highest measured constants, those of Nb₂O₅, SrTa₂O₆, LaLuO₃ and a bismuth borate.", "electronic_dielectric_constant": 4.17, "static_dielectric_constant": 17.9, "mean_born_charges_e": {"Al": 3.05, "Hf": 4.97, "O": -2.37, "Sc": 3.91, "Ta": 5.81}}, "run_times": ["r²SCAN+rVV10 relaxation, perturbation theory with a field and Allen–Feldman sums in our DFT code, 6 runs (96 to 102 atoms): 467 to 695 s each on 16 vCPUs (AMD EPYC)."]}